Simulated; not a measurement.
{"formula": "Rb2SnI6", "space_group": "Fm-3m", "property": "Seebeck coefficient against doping and temperature", "of": {"carriers": "holes"}, "method": {"name": "Boltzmann equation at a constant relaxation time, on r²SCAN's bands with spin–orbit coupling and without rVV10", "program": "The DFT code and BoltzTraP2 26.3.1", "known_error": "In our tests on six undoped semimetals at 300 K, it had the wrong sign in four, and missed the measured coefficients by 9 to 177 μV/K. In later tests with the DFT code on ScAs and WSi₂, whose bands overlap by over 1 eV, it had the right signs, and missed their small coefficients by up to 7 μV/K. In our tests on 18 doped crystals with gaps under 1 eV in r²SCAN, it missed 76 measured coefficients by 24 μV/K in the median, and nine in ten by under 100."}, "notes": ["BoltzTraP2 interpolated the bands from 35 k-points that symmetry leaves distinct, and misses further points near the edges by about 2 meV.", "The undoped values hang on the gap, and the coefficient above all on the assumption that electrons and holes have the same relaxation time.", "Each mass is that of one parabolic band with as many holes and the same conductivity or Seebeck coefficient. Those are of the holes alone, and count the undoped crystal's own among them.", "While one sign of carrier conducts, the coefficient depends on how the relaxation time changes with energy, and not on its length. The second set of values has scattering in proportion to the density of states, which in doped crystals missed measurements by more, nearly always falling short, and sometimes had the wrong sign.", "Doping only moves the Fermi level in the static crystal's bands, which is crude at 10²¹ per cm³. Phonon drag and polarons are left out, and whether the crystal can be so doped or so heated isn't calculated.", "The remaining notes are on the crystal's structure and ground state.", "A real form can lie above another if it is made at high pressure or temperature. DFT can also misrank two forms, as r²SCAN puts rutile above anatase, and hcp Co above bcc.", "The ground state's two gaps alone don't show whether spin–orbit coupling has inverted the bands."], "caution": "Some of these results are doubtful; see the notes after them.", "values": {"net_doping_per_cm3": [1e+18, 1e+19, 1e+20, 1e+21], "seebeck_coefficient_microvolt_per_K": {"300 K": [50, 317, 159, 65], "600 K": [-74, 27, 237, 111], "900 K": [-70, -47, 163, 139]}, "seebeck_coefficient_with_scattering_by_density_of_states_microvolt_per_K": {"300 K": [-271, 104, 98, 6], "600 K": [-165, -181, -6, 34], "900 K": [-128, -135, -150, 28]}, "conductivity_over_relaxation_time_1e18_per_ohm_m_s": {"300 K": [0.09, 0.31, 2.8, 21], "600 K": [0.97, 0.87, 2.5, 19], "900 K": [2.7, 2.5, 2.8, 16]}, "undoped_seebeck_coefficient_microvolt_per_K": {"300 K": -132, "600 K": -83, "900 K": -73}, "undoped_seebeck_coefficient_with_scattering_by_density_of_states_microvolt_per_K": {"300 K": -263, "600 K": -163, "900 K": -128}, "undoped_conductivity_over_relaxation_time_1e18_per_ohm_m_s": {"300 K": 0.1, "600 K": 1.0, "900 K": 2.7}, "undoped_carriers_of_each_sign_per_cm3": {"300 K": 7.8e+17, "600 K": 8.8e+18, "900 K": 2.7e+19}, "fermi_level_below_the_valence_band_top_eV": {"300 K": [-0.09, -0.03, 0.04, 0.19], "600 K": [-0.14, -0.11, -0.01, 0.17], "900 K": [-0.19, -0.17, -0.08, 0.14]}, "conductivity_mass_in_electron_masses": {"300 K": [0.93, 0.94, 1.0, 1.4], "600 K": [1.1, 1.1, 1.2, 1.5], "900 K": [1.4, 1.4, 1.4, 1.7]}, "seebeck_mass_in_electron_masses": {"300 K": [1.4, 1.4, 1.4, 2.2], "600 K": [1.6, 1.6, 1.7, 2.0], "900 K": [1.8, 1.8, 1.8, 1.9]}, "highest_power_factor_over_relaxation_time_1e10_W_per_m_K2_s": {"300 K": 8.7, "600 K": 24, "900 K": 32}, "doping_at_that_power_factor_per_cm3": {"300 K": 1e+21, "600 K": 7e+20, "900 K": 8e+20}, "seebeck_coefficient_at_that_power_factor_microvolt_per_K": {"300 K": 65, "600 K": 127, "900 K": 154}, "with_a_coefficient_of_at_least_100_microvolt_per_K": {"highest_power_factor_over_relaxation_time_1e10_W_per_m_K2_s": {"300 K": 7.4}, "doping_at_that_power_factor_per_cm3": {"300 K": 3e+20}, "seebeck_coefficient_at_that_power_factor_microvolt_per_K": {"300 K": 103}}, "gap_of_these_bands_eV": 0.14}, "structure": {"cell": {"a": 11.505}, "sites": [["Rb", "8c", 0.25, 0.25, 0.25], ["Sn", "4a", 0, 0, 0], ["I", "24e", 0.2489, 0, 0]], "relaxed_in": "r²SCAN+rVV10", "starting_structure": "a measured one from the Crystallography Open Database"}, "ground_state": {"method": "r²SCAN+rVV10", "program": "dft", "energy_above_hull_meV_per_atom": 11, "magnetic_order": "none"}, "notes_on_the_results": {"notes": ["The undoped crystal's own electrons and holes change the coefficient by 10 μV/K or more up to 10¹⁹ per cm³ at 300 K, up to 10²⁰ at 600 K and up to 10²⁰ at 900 K, and the second set's often at heavier doping and lower temperature too. Those values, of which some even have their sign reversed, hang on the gap, and on giving electrons and holes the same relaxation time. r²SCAN usually makes a gap too narrow. HSE06 gives these bands a gap of 0.56 eV.", "The bands have a gap of 0.14 eV, against a gap of 0.21 eV without spin–orbit coupling. A narrow gap or an overlap can change much with the method, and these results with it.", "Within 0.3 eV of their top, the valence bands have maxima at Γ (one valley, shared by 2 bands).", "The highest power factor is sought among the dopings of 10¹⁷ to 10²¹ per cm³ that give the coefficient the carriers' own sign, and leave the Fermi level within 0.5 eV of the gap. At 300 K it is still rising at one of those limits. At 300 K its coefficient is under 100 μV/K in size, so the carriers' own conduction of heat would leave a poor thermoelectric.", "The remaining notes are on the crystal's structure and ground state.", "The crystal lies 11 meV per atom above another structure of this formula, one from Alexandria in space group P2_1/c.", "In r²SCAN+rVV10, a gap as narrow as this crystal's is often half the real one, or less."]}, "run_times": {"this_property": ["r²SCAN single point, 2 runs (9 atoms): 9 s (3×3×3 k-mesh) and 13 s (5×5×5 k-mesh) on 4 vCPUs (AMD EPYC).", "r²SCAN single point with band energies, 2 runs (9 atoms, 4×4×4 k-mesh): 10 s (bands at 2 k-points) and 17 s (bands at 32 k-points) on 4 vCPUs (AMD EPYC).", "r²SCAN+SOC single point with band energies, 3 runs (9 atoms, 4×4×4 k-mesh): from 8 s (bands at 10 k-points) to 17 s (bands at 42 k-points) on 16 vCPUs, summing to 37 s.", "BoltzTraP2, band interpolation and Boltzmann transport (9 atoms, 9 bands, 35 irreducible k-points): 4 s on 4 vCPUs (AMD EPYC).", "BoltzTraP2, band interpolation and search for valleys (9 atoms, 9 bands, 35 irreducible k-points): 2 s on 4 vCPUs (AMD EPYC).", "Together these used 14 vCPU-minutes."]}}